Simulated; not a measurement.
{"formula": "MgWO4", "space_group": "P2/c", "property": "the elastic constants, and the bulk, shear and Young's moduli", "method": {"name": "small strains, starting from the crystal as relaxed in optB88-vdW", "program": "VASP 6.6.1", "run_in": "optB88-vdW", "as_run": ["VASP strained the relaxed crystal, in optB88-vdW."], "in_general": "The cell is strained slightly along each independent direction, its atoms are relaxed, and the elastic constants are read from the stresses, in the ground state's own method and magnetic order. The moduli are Hill's means for a dense polycrystal at 0 K. They say how a perfect crystal gives at first, and nothing of when it yields or breaks. Our DFT code, VASP or ABINIT gives the forces and stresses, and our own scripts fit the constants to them. Outside our DFT code they also relax the atoms, and they correct VASP's stress for its cutoff."}, "notes": ["VASP strained the relaxed crystal, in optB88-vdW."], "structure": {"cell": {"a": 4.703, "b": 5.721, "c": 4.958, "beta": 90.52}, "sites": [["Mg", "2e", 0, 0.171, 0.25], ["W", "2f", 0.5, 0.6817, 0.25], ["O", "4g", 0.2423, 0.1225, 0.5992], ["O", "4g", 0.2832, 0.3923, 0.0642]], "relaxed_in": "optB88-vdW", "starting_structure": "a measured one from the Crystallography Open Database"}, "values": {"bulk_modulus_in_GPa": 142, "shear_modulus_in_GPa": 65, "Young's_modulus_in_GPa": 170}, "notes_on_the_results": {"notes": ["Elastic constants in GPa (atoms relaxed under strains of about 1%, x along a and y in the plane of a and b): C₁₁ = 218, C₁₂ = 98.4, C₁₃ = 98.4, C₂₂ = 219, C₂₃ = 90.1, C₃₃ = 280, C₄₄ = 75.0, C₅₅ = 88.1, C₆₆ = 44.1, C₁₅ = 10.5, C₂₅ = −4.5, C₃₅ = 23.2, C₄₆ = −21.3.", "A polycrystal, by Hill's mean: bulk modulus 142 GPa, shear modulus 65.3 GPa, Young's modulus 170 GPa, Poisson's ratio 0.30."]}, "run_times": {"this_calculation": ["The learned potential PET-OMat, finite-difference Hessian to precondition DFT's relaxation, 9 runs (12 atoms): 9 to 13 s each on 4 vCPUs, summing to 98 s.", "VASP, optB88-vdW relaxation in a fixed cell for the elastic constants, 9 runs (12 atoms, 150 k-points): from 2.8 min (2 steps) to 16 min (5 steps) on 16 vCPUs, summing to 79 min.", "Together these used 21 vCPU-hours."]}}